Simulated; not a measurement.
{"fragment": "CH3CHOH", "formula": "C2H5O", "covered_by": "cymene*, 1 in the cell, or 0.6 a nm²", "abbreviations": {"cymene": "p-cymene, C10H14"}, "face": "Ru(0001)", "about": "Part of a network of reactions for the thermal atomic layer deposition of Ru on itself. The slab was cut from the crystal at rev-vdW-DF2's lattice (a = 2.711, c = 4.276 Å), and is 6.4 Å thick, with its lowest 50% of atoms held. In rev-vdW-DF2's tests of this slab with Cl, CO and an adatom, a finer k-mesh than the energies' moved an energy of adsorption by up to 0.01 eV (0.5%), a wider cell (where the site was the same) by 0.01 eV (0.6%), and more held layers by 0.07 eV (3.3%), where the percentages are of those energies' mean size.", "method": "Plane-wave PAW DFT in our DFT code. rev-vdW-DF2 made the structures and vibrations, from starts that learned potentials proposed, and r²SCAN+rVV10, optB88-vdW and RPBE are single points on those structures. optB88-vdW is close kin to rev-vdW-DF2, so their agreement shows little. RPBE has no dispersion, so it binds large fragments too weakly, to the slab and to each other. A star marks what is adsorbed. Energies are electronic, with no zero-point energy unless they say so. PET-MAD ran with D3 dispersion. The slab is Ru100, with its lowest 50 atoms held, in a cell of 1.59 nm² by 25 Å, with a dipole correction. Its k-mesh is 2×2 shifted for structures and 3×3 shifted for energies, which are extrapolated from a Gaussian smearing of 0.2 eV. Each energy had a search for lower electronic states. rev-vdW-DF2's also tested for a magnet, and the other methods have spin only where it found one. In a bond or a structure the slab's atoms are marked (s) and the layer's (l), and z is from the slab's highest atom under the layer alone. Atoms count as bonded within 1.22 times the sum of their covalent radii plus 0.1 Å, and hollows of different stacking aren't told apart. Wavenumbers are with the slab held still, so by the reduced mass the stretch of a bond to one of its atoms is too low, by up to about half where that atom is much the lighter. The layer is held still too, so the stretch of a heavy atom's bond to one of its light atoms can be several times too low. The layer's copies are spectators, and whatever the equation names is added to them. Every structure has that same count, which stay whole on the slab but are arranged anew, and its energy is taken against the layer alone, as its own search arranged it, which needn't be the lowest way. What is added can squeeze the spectators into the rest of a small cell, which can cost more than on a wide face at this coverage. Only a metal atom that is added, bare or in a complex, may bond to spectators, and not if one of its ligands is their like. Any other bond to one counts as another species, and so as another step. Whether such a layer would form, or last at a process's temperature, isn't tested here.", "the_layer_alone_in_rev-vdW-DF2": {"copies_by_their_bonds": {"C to 1 Ru (×5); H to 1 Ru": 1}}, "known_errors": ["Against 9 binding energies of H, O and small molecules on Ru, Rh and Ir, derived from measurements, the mean absolute error was 0.33 eV (29% of the mean size) in rev-vdW-DF2, 0.49 (43%) in r²SCAN+rVV10, 0.33 (29%) in optB88-vdW and 0.29 (25%) in RPBE. In rev-vdW-DF2, all of them were too strong. RPBE's error is mostly that of NH₃ and two alkanes, which it binds too weakly or not at all. In rev-vdW-DF2, 7 differences between them of over 0.2 eV (0.61 on average) were 25% off, and 100% had the right sign. So rev-vdW-DF2 missed our pass mark (0.2 eV and 25%, with differences under 50% off and 85% right in sign). Trends between faces are barely tested. No measured case had a halogen, a precursor or a large ligand, or was on Mo or a compound.", "That check is of clean faces. Among spectators only two values were checked, water's binding among O on Ru and CO's barrier to burning among O on Rh (with 0.44 of a layer, against the measured 0.5), and the mean absolute error was 0.18 eV (20% of the mean size) in rev-vdW-DF2, 0.33 (37%) in r²SCAN+rVV10, 0.18 (21%) in optB88-vdW and 0.27 (30%) in RPBE. These are too few for a pass.", "A lower arrangement may exist. A fragment that is no step's reactant has seldom had such a start.", "Of 161 random states and tops on covered faces, a search twice as long from another seed found one lower by over 0.1 eV for 29 (18%), by 1.12 eV at most, and only a higher one for 25. It found one for 1 of the 2 that had none.", "In 14 random cases with no spin in the narrower cells, VASP's r²SCAN+rVV10 gave the saddles' heights over their two ends within 0.008 eV of this program's on average (1.0% of their mean size), and 0.04 eV at worst."], "search": "The learned potential PET-MAD relaxed 73 starts, and then 32 changes to the lowest. Some were set aside, as it broke up (1 start); it bonded to a spectator (1 start). Another learned potential relaxed the lowest again. DFT relaxed 4 of the proposed structures.", "reaction": "2 CH4(g) + H2O(g) → CH3CHOH* + 2.5 H2(g)", "its_energy_eV": {"covered": {"rev-vdW-DF2": 1.34, "r²SCAN+rVV10": 1.39, "optB88-vdW": 1.28, "RPBE": 2.59, "range": "1.31 eV, 79% of their mean size (0.11 eV without RPBE)", "signs": "agree"}, "clean": {"rev-vdW-DF2": 1.23, "r²SCAN+rVV10": 1.24, "optB88-vdW": 1.26, "RPBE": 2.47}}, "rise_from_the_clean_face_eV": {"rev-vdW-DF2": 0.12, "r²SCAN+rVV10": 0.15, "optB88-vdW": 0.03, "RPBE": 0.13, "range": "0.12 eV, 112% of their mean size (0.12 eV without RPBE)", "signs": "too near zero to tell"}, "in_rev-vdW-DF2": {"bonded": "C to 1 Ru; O to 1 Ru", "bonded_on_the_clean_face": "C to 2 Ru; H to 1 Ru; O to 1 Ru", "bonds_to_the_slab_Å": {"C5–Ru(s)": [2.14], "O7–Ru(s)": [2.25]}, "own_bonds_Å": {"C1–H2": 1.1, "C1–H3": 1.11, "C1–H4": 1.1, "C1–C5": 1.51, "C5–H6": 1.11, "C5–O7": 1.49, "O7–H8": 0.99}, "bader_charge_e": -0.26, "bader_charges_e": {"C1": 0.01, "H2": -0.0, "H3": -0.01, "H4": 0.02, "C5": 0.19, "H6": 0.01, "O7": -1.02, "H8": 0.54}, "work_function_eV": {"the_layer_alone": 4.25, "with_it": 4.05}, "wavenumbers_cm-1": "47 120 139 217 247 305 402 476 572 725 905 977 1014 1099 1201 1306 1339 1415 1422 2879 2889 2954 3008 3434", "to_the_nearest_spectators_Å": ["O7–H(l) 2.44"], "structure_Å": "C1 0.00 0.00 3.07; H2 -0.90 0.59 2.83; H3 0.35 0.28 4.08; H4 -0.30 -1.06 3.08; C5 1.09 0.21 2.04; H6 1.99 -0.37 2.32; O7 1.58 1.62 2.12; H8 0.79 2.20 2.23; Ru(s) 0.62 -0.24 0.01; Ru(s) 1.94 2.07 -0.05; H(l) 2.83 2.90 3.78"}, "notes": ["Some of the clean face's values are from a cell of another width."], "run_times": ["a search for a fragment's layers with the learned potential PET-MAD (244 atoms): 3,726 s on 16 vCPUs (AMD EPYC).", "anneals by molecular dynamics, and relaxations with a learned potential, and not DFT (124 atoms): 136 s on one shared H100.", "relaxations with a learned potential, and not DFT, 2 runs (124 to 132 atoms): 2 s each on one shared H100.", "rev-vdW-DF2 relaxation of a slab in our DFT code, 9 runs (124 to 132 atoms): 252 to 1,287 s each on 16 vCPUs (AMD EPYC, Intel Xeon).", "a run of our DFT code that needed more memory (124 atoms): 637 s on 16 vCPUs (AMD EPYC).", "rev-vdW-DF2 single point on a slab in our DFT code, with a search for lower electronic states (124 atoms): 344 s on 32 vCPUs (AMD EPYC).", "a search for a fragment's poses with the learned potential PET-MAD (108 atoms): 551 s on 16 vCPUs (AMD EPYC).", "a search for a fragment's poses among spectators with the learned potential PET-MAD (132 atoms): 844 s on 16 vCPUs (Intel Xeon).", "r²SCAN+rVV10 single point on a slab in our DFT code, with a search for lower electronic states, 2 runs (124 to 132 atoms): 345 to 543 s each on 16 vCPUs (AMD EPYC, Intel Xeon).", "optB88-vdW single point on a slab in our DFT code, with a search for lower electronic states, 2 runs (124 to 132 atoms): 95 to 208 s each on 16 vCPUs (AMD EPYC, Intel Xeon).", "RPBE single point on a slab in our DFT code, with a search for lower electronic states, 2 runs (124 to 132 atoms): 77 to 128 s each on 16 vCPUs (AMD EPYC).", "rev-vdW-DF2 single point on a slab in our DFT code, with a search for lower electronic states, 3 runs (124 to 132 atoms): 85 to 1,712 s each on 16 vCPUs (AMD EPYC, Intel Xeon).", "rev-vdW-DF2 force constants of an adsorbate by finite differences in our DFT code, 2 runs (132 atoms): 814 to 3,910 s each on 16 vCPUs (AMD EPYC, Intel Xeon)."]}